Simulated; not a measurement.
{"formula": "Ba2LaInS5", "space_group": "Cmc2_1", "property": "piezoelectric response", "method": {"name": "r²SCAN+rVV10, from the Berry phases and stresses of strained cells, the Born charges and the vibrations at Γ, at 0 K, with the response to a field in r²SCAN", "program": "dft", "known_error": "In our tests of r²SCAN on three crystals like wurtzite, d₃₃ was 2 to 20% from the measured one, and a soft crystal's coefficients, or those whose electrons' and atoms' parts largely cancel, can be much further off."}, "notes": ["The coefficients are the independent ones of one domain, in Voigt's notation, with x along a and y in the plane of a and b. e is for a held strain, and d for a free crystal. Both change sign in the inverted crystal.", "The remaining notes are on the crystal's structure and ground state.", "The gap in r²SCAN+rVV10 is typically 20 to 30% too narrow, by our tests."], "values": {"largest_longitudinal_e_C_per_m2": 0.35, "largest_longitudinal_d_pC_per_N": 12.2, "largest_shear_d_pC_per_N": 25.9, "size_of_hydrostatic_d_pC_per_N": 8.0, "largest_longitudinal_g_mV_m_per_N": 82.9, "largest_thickness_coupling_k2_percent": 1.8, "largest_shear_thickness_coupling_k2_percent": 3.5, "largest_clamped_film_e31f_C_per_m2": 0.4, "largest_harvesting_figure_GPa": 1.1, "e_C_per_m2": {"e15": 0.05, "e24": 0.35, "e31": -0.03, "e32": 0.25, "e33": -0.08}, "d_pC_per_N": {"d15": 1.5, "d24": 15.8, "d31": -2.4, "d32": 19.8, "d33": -9.4}, "elastic_constants_GPa": {"C11": 98.1, "C12": 26.7, "C13": 34.6, "C22": 29.2, "C23": 28.7, "C33": 59.8, "C44": 22.4, "C55": 35.2, "C66": 28.2}}, "structure": {"cell": {"a": 4.232, "b": 18.173, "c": 12.894}, "sites": [["Ba", "4a", 0, 0.1118, 0], ["Ba", "4a", 0, 0.1312, 0.3706], ["La", "4a", 0, 0.2122, 0.6669], ["In", "4a", 0, 0.4569, 0.2416], ["S", "4a", 0, 0.0461, 0.6359], ["S", "4a", 0, 0.2882, 0.0197], ["S", "4a", 0, 0.3214, 0.3154], ["S", "4a", 0, 0.365, 0.6831], ["S", "4a", 0, 0.493, 0.9148]], "relaxed_in": "r²SCAN+rVV10", "starting_structure": "a calculated one from the Alexandria database"}, "ground_state": {"method": "r²SCAN+rVV10", "program": "dft", "energy_above_hull_meV_per_atom": 24, "magnetic_order": "none"}, "notes_on_the_results": {"notes": ["The longitudinal e is largest in size along (x, y, z) = (0.00, 0.83, 0.56), at +0.35 C/m². Of that, −0.12 comes from the electrons with the atoms held, and +0.47 from the atoms' shifts.", "A plate's most nearly longitudinal thickness vibration has a coupling k² of up to 1.8%, with the plate's normal along (x, y, z) = (0.00, 0.93, 0.36). Along it, the static permittivity with the cell held is 16.8, and the stiffness against stretching is 40 GPa. A shear thickness vibration's k² is up to 3.5%, with the normal along b. Its motion is along (x, y, z) = (0.00, 0.00, 1.00), with an e of 0.35 C/m² in size and a stiffness at zero field of 22.4 GPa. The static permittivity along that normal is 17.5.", "In a film that its substrate holds in the plane, the transverse coefficient e₃₁,f, which is the charge on its faces for a stretch in the plane, is up to 0.40 C/m² in size, with the film's normal along (x, y, z) = (0.00, 0.86, 0.51). With that normal, e₃₁,f is −0.40 C/m² for a stretch along (x, y, z) = (0.00, −0.51, 0.86), against −0.24 for one across that. Of the −0.40, +0.07 comes from the electrons with the atoms held, and −0.47 from the atoms' shifts. The harvesting figure e₃₁,f²/ε is up to 1.1 GPa, with the normal along (x, y, z) = (0.00, 0.86, 0.52), where the film's relative permittivity is 16.4.", "In size, the largest longitudinal d is 12.2 pC/N, along (x, y, z) = (0.00, 0.86, 0.52). The largest voltage coefficient g of a plate with electrodes on its faces, which is d over the free crystal's permittivity, both along its normal, is 82.9 mV m/N, along c. The largest shear coefficient of any cut is 25.9 pC/N in size, with the field along (x, y, z) = (0.00, 0.52, 0.85), and the shear in a plane that contains the field. The hydrostatic coefficient, which is the polarisation that an equal pressure on all sides gives, is 8.0 pC/N in size. For a field along the polar axis, in whichever sense gives the larger result, the least of the three principal strain coefficients is −9.4 pC/N."]}, "run_times": {"this_property": ["r²SCAN+rVV10 finite-difference Γ-point phonons with their ground state (18 atoms, 40 k-points): 3.9 min on 16 vCPUs (AMD EPYC).", "r²SCAN DFPT permittivity and Born charges with their ground state (18 atoms, 40 k-points, further k-points of its own for the field's response): 45 s on 16 vCPUs (AMD EPYC).", "r²SCAN+rVV10 single point with Berry-phase polarisation, 7 runs (18 atoms, 192 k-points): 21 to 39 s each on 16 vCPUs (AMD EPYC), summing to 3.8 min.", "Together these used 2.2 vCPU-hours."]}}